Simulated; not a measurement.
{"formula": "SrGa3Sn", "space_group": "Imm2", "property": "optical response and colour of a metal", "method": {"name": "r²SCAN", "program": "dft", "known_error": "In our tests on 21 metals, its reflectance near 633 nm missed the measured one by 4 percentage points in the median, but by 19 to 28 in copper, TiN and AuAl₂, and in an earlier test by 38 in VN."}, "notes": ["The spectrum is that of independent particles, without local fields or spin–orbit coupling. The free electrons' damping isn't calculated, but taken as 0.1 eV. The transitions between bands are smeared by 0.1 eV, and their lifetimes, which would smooth peaks and dips, are left out.", "A reflectance is a flat surface's at normal incidence, and the colour is that of its mirror reflection in daylight. They and ε are means over polarisations. The film is free-standing and has that mean ε, and the sunlight is AM1.5G. The sphere is far smaller than the wavelength, and a value for a range is a mean over photon energy. The dip is the lowest clear local minimum from 390 to 750 nm, and its place is only rough.", "The lowest plasmon is taken as the first energy at which ε₁ rises through zero with an ε₂ under 2, or under 5 if that zero is sharp. The strongest peak of energy loss can lie far higher. Over 8 eV ε₁ often grazes zero, so the plasmon can be many eV wide, and another zero could have counted. Its energy hasn't been tested against measurement.", "The remaining notes are on the crystal's structure and ground state.", "r²SCAN puts grey tin, the reference for Sn, about 0.1 eV per atom too far below white tin, the metal (against the real difference in Mehl et al., arXiv:2010.07168). So a metal's formation energy can be about 0.1 eV too high for each Sn atom, as our fit to measured intermetallics also finds, with a wide scatter. That changes its energy above the hull only where elemental Sn is a competing phase."], "structure": {"cell": {"a": 4.559, "b": 4.924, "c": 10.602}, "sites": [["Sr", "2a", 0, 0, 0], ["Ga", "2a", 0, 0, 0.3645], ["Ga", "2b", 0, 0.5, 0.2664], ["Ga", "2b", 0, 0.5, 0.7503], ["Sn", "2a", 0, 0, 0.6185]], "relaxed_in": "r²SCAN", "starting_structure": "a calculated one from the Alexandria database"}, "values": {"unscreened_plasma_energy_of_free_electrons_eV": 5.52, "least_unscreened_plasma_energy_over_polarisations_eV": 2.37, "polarisation_of_plasmon_and_onset": "along b", "lowest_plasmon_eV": 12.48, "interband_onset_eV": null, "reflectance_percent": {"450 nm": 63, "550 nm": 59, "633 nm": 58, "650 nm": 58}, "permittivity_at_633_nm": {"ε1": 3.9, "ε2": 25}, "dip_in_reflectance": {"wavelength_nm": 650, "reflectance_percent": 58}, "interband_ε2": {"0.5 eV": 29, "0.75 eV": 19, "1 eV": 19, "1.25 eV": 22, "1.5 eV": 21, "2 eV": 25, "3 eV": 20, "5 eV": 4.9}, "colour_CIELAB": {"L*": 81, "a*": 1, "b*": -3, "C*": 3}, "sunlight_absorbed_by_an_opaque_piece_percent": 37, "daylight_through_a_10_nm_film_percent": 16, "width_of_hyperbolic_range_eV": 0.8, "absorption_of_a_small_sphere_in_water_um2_per_um3": {"400 to 700 nm": 11, "700 to 1350 nm": 3.8}, "mean_interband_ε2_from_800_to_2500_nm": 21}, "ground_state": {"method": "r²SCAN", "program": "dft", "energy_above_hull_meV_per_atom": 58, "magnetic_order": "none"}, "notes_on_the_results": {"notes": ["The free electrons' plasma energy is 5.52 eV (5.4 along a, 7.5 along b and 2.4 along c). The plasmon is given for light polarised along b, where the crystal conducts best. With the transitions between bands, the lowest plasmon lies at 12.48 eV, where that polarisation's ε₁ rises through zero and ε₂, with the free electrons' part, is 0.18.", "Up to 8 eV, the mean ε₂ of the transitions between bands has a local peak of 26 at 2.2 eV. For light polarised along b, the ε₂ of the transitions between bands is already over 1 at 0.3 eV, the lowest energy that is looked at, so no onset is given. A clear window, in which it stays under 1 just above the plasmon, is looked for only where the plasmon lies under 5 eV.", "At 633 nm, by axis, ε is 1.6 + 24i along a, −8.9 + 20i along b and 19 + 31i along c. Depending on the polarisation, it reflects 56% along a, 64% along b and 56% along c, a contrast of 8 points.", "The absorption of a small sphere of it in water has no strong, clear peak between 0.5 and 5 eV, but rises to 80 μm² per μm³ by 5 eV. The sphere's plasmon needs ε₁ near −3.5 and a small ε₂.", "From 0.73 eV to 1.53 eV the crystal is hyperbolic: ε₁ is negative for one polarisation and positive for another, and in both larger in size than ε₂. The loss matters least at 0.83 eV, where ε is −21 + 22i along a, −69 + 38i along b and 17 + 9.3i along c. Its lower end is set by the positive ε₁, and just beyond it ε is 11 + 11i along c. Its upper end is set by the negative ε₁, and just beyond it ε is −17 + 17i along b."]}, "run_times": {"this_property": ["r²SCAN single point with independent-particle optics (5 atoms, 480 k-points, 240-point k-mesh for the optics, 72 bands, k·p interpolation between the k-points): 70 s on 4 vCPUs (Intel Xeon)."]}}